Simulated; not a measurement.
{"formula": "LiTlSe2", "space_group": "I-42d", "property": "orbital make-up of the electronic states", "method": {"name": "r²SCAN+rVV10, with Löwdin's projections of the states", "program": "our DFT code", "known_error": "In our tests on 61 crystals, our DFT code and VASP agreed within 0.05 eV on a centre and 1 point on a share nine times in ten, but another choice of orbitals often changes a share by 10 to 60% of itself, and typically moves a centre by 0.1 eV, or by 0.3 for an early metal's d and 0.7 for a metal's p."}, "notes": ["Our DFT code projects the states on free atoms' orbitals, made orthogonal by Löwdin's method, and our own script averages over energy, so counts and shares are approximate.", "A shell's centre is the mean energy of the middle 80% of its filled states, over all its element's atoms, and its marks are the means around their 10% and 90% points. Its count includes its share of the bonds, so a formally empty shell has one too.", "Energies are from the valence-band top, and states are counted down to −17 eV. A shell may have gaps between its marks, so its centre is a mean and needn't be a level. Weight in a distant band can pull a mark far out, and the centre too.", "The shares of the highest filled and the lowest empty state are means over any states that are degenerate with them. Those within 0.3 eV can differ, since a flatter band nearby can outweigh that state.", "The rest of the states lies in shells that aren't named, such as most elements' outer s, or in no orbital, as between the atoms. Most metals' empty p shells aren't projected on, so their neighbours' counts and shares take in part of that weight.", "These states are calculated without spin–orbit coupling, which would split Se 4p and Tl 6p.", "The remaining notes are on the crystal's structure and ground state.", "Without spin–orbit coupling, a narrow gap in r²SCAN+rVV10 of a compound of Sb, Te, Hg or Tl can be too wide as well as too narrow.", "With spin–orbit coupling a gap in r²SCAN+rVV10 is usually too narrow, so it needn't be nearer the real one than the gap without."], "values": {"filled_shells": {"Tl 6s": {"electrons_per_atom": 1.2, "centre_eV": -5.95, "lower_mark_eV": -11.0, "upper_mark_eV": -4.8}, "Tl 6p": {"electrons_per_atom": 1.5, "centre_eV": null, "lower_mark_eV": null, "upper_mark_eV": -1.2}, "Se 4p": {"electrons_per_atom": 4.7, "centre_eV": -1.54, "lower_mark_eV": -4.1, "upper_mark_eV": -0.5}}, "shares_within_0.3_eV_of_the_valence_band_top_percent": {"Se 4p": 95, "Tl 6p": 2, "the rest": 3}, "shares_within_0.3_eV_of_the_conduction_band_bottom_percent": {"Se 4p": 48, "Tl 6s": 23, "Tl 6p": 1, "the rest": 28}, "shares_of_the_highest_filled_state_percent": {"Se 4p": 97, "Tl 6p": 1, "the rest": 3}, "shares_of_the_lowest_empty_state_percent": {"Se 4p": 42, "Tl 6s": 23, "the rest": 35}}, "structure": {"cell": {"a": 5.971, "c": 12.015}, "sites": [["Li", "4a", 0, 0, 0], ["Tl", "4b", 0, 0, 0.5], ["Se", "8d", 0.2297, 0.25, 0.125]], "relaxed_in": "r²SCAN+rVV10", "starting_structure": "a calculated one, made by putting other elements into a structure from the Materials Project or the Crystallography Open Database and relaxing it with the learned potential PET-OMat"}, "ground_state": {"method": "r²SCAN+rVV10", "program": "our DFT code", "energy_above_hull_meV_per_atom": 0, "magnetic_order": "none"}, "notes_on_the_results": {"notes": ["Part of Tl 6p lies far down, among the s bands, which pull its lower mark down to −12.6 eV, and can pull its centre too, which comes out at −4.32 eV, so neither is given as a value."]}, "run_times": {"this_property": ["Our DFT code, r²SCAN+rVV10 single point with density of states (8 atoms, 5×5×5 k-mesh, 11×11×11 k-mesh for the density of states): 16 s on 16 vCPUs (AMD EPYC)."]}}